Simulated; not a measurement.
{"film": "amorphous Si₂N₂O", "guest": "Cs", "charge": "+1", "method": "Plane-wave PAW DFT in our DFT code, at Γ, in fixed periodic cells with one added atom of the guest. Many starts were proposed by a learned potential, and r²SCAN found every structure here, with a cutoff of 330 eV, coarse grids and a held total spin. Energies are single points at those structures, with a free spin and the program's search for lower electronic states, in r²SCAN, r²SCAN+rVV10 and PBEsol at 570 eV, and in HSE06 and DD-PBE0 at 510 eV. (The cutoffs are smooth, and the program's warnings quote their upper ends, 10% higher.) Another method may prefer another site, spin or path than r²SCAN's. DD-PBE0 is PBE0 with 1/ε∞ of exact exchange, here 0.3. A full shell with a wide gap was tested for a magnetic state only in r²SCAN. There is no spin–orbit coupling, and no thermal or zero-point term. A cell's highest filled and lowest empty Kohn–Sham levels are given where they lie at the guest, shifted for its images, which can put them outside the gap.", "cells": "The film is modelled by 6 periodic cells, with no surface, which were chosen from 32 for a low energy, a wide gap and few dangling bonds. First the learned potential PET-MAD-S 1.6 quenched 1 from the melt at a median rate of about 60 K/ps, with springs to keep hot anions from pairing; learned NEP potentials quenched 5 from the melt at a median rate of about 4 K/ps and a chosen density, with springs against gas molecules, and the learned PET-MAD-S 1.6 annealed those. r²SCAN, in an earlier build of our DFT code, then aged each by keeping whichever of over 100 local disturbances lowered it, and r²SCAN+rVV10 relaxed it to zero stress. This record uses 3 of them.", "check_against_measurements": "This film and charge haven't been checked. In the method's main check, which it missed, singly charged ions' barriers in SiO₂ and As₂Se₃ were about a quarter too low. Six looser comparisons were from 56% too low to 31% too high, and four disputed or doubtful measurements were missed by factors of 2 to 9.", "known_errors": "Cells' barriers scatter by a median 21% of their mean. A missed chain leaves a barrier too high, and a missed site too low. Searched twice as hard from another seed, 11 barriers under 2.8 eV moved by a mean of 7% (37% at worst). Higher ones are usually too high: 11 moved by a mean of 12% (39% at worst), mostly downwards. The RPA, at r²SCAN's structures, differed from 113 full shells' barriers by a mean of 4%, and VASP's r²SCAN from 14 barriers by 1%. In cells four times as large, 9 barriers at charge +1 moved by a mean of 1.4%, and 3 other saddles weren't found again. Real films have rarer and deeper traps, and other defects, than a few small cells do.", "film_alone": {"atoms_in_a_cell": {"N": 44, "O": 22, "Si": 44}, "density_g_per_cm3": 2.84, "r²SCAN_permittivity_at_Γ_as_a_median_of_three_cells": {"static": 6.3, "optical": 3.3}, "gap_at_Γ_eV": {"r²SCAN": 3.74, "r²SCAN+rVV10": 3.68, "PBEsol": 3.19, "HSE06": 4.68, "DD-PBE0": 5.89}, "flaws_summed_over_these_cells": {"O with 3 bonds": 1, "Si with 5 bonds": 1, "N with 4 bonds": 1, "N with 2 bonds": 1}}, "definitions": "A cell's barrier is the highest top on the lowest chain of hops found that takes the guest from its lowest site to a site at least 10 Å away, and counts from the lowest site. The search, in r²SCAN, pulled the guest from the low sites in many directions, ran elastic bands between some of them, converged the saddles that mattered, and relaxed to both sides of each. The other methods were run only at the first site and r²SCAN's one or two highest tops, so they can miss their own highest. It's that atom's own barrier, with no field and no other defect. The charge is the whole cell's, and the barrier has no correction for its images. The film's strain energy is that of its atoms as they stand, with the guest taken away, over the untouched film. Its lasting change compares the last site with the first, each emptied and relaxed. Two of the film's atoms count as bonded up to 0.33 Å over their covalent radii's sum, unless both are Si, Ge, B or P and they share two or more N, O or C neighbours. A bond is listed as broken or made only if their distance also changes by over 0.5 Å, and a metal's contacts with metals, Si or Ge aren't listed.", "this_charge's_mean_energy_over_the_stablest_at_mid-gap_eV": {"r²SCAN": 0.0, "HSE06": 0.0}, "methods_spread_percent_of_r²SCAN's": 9, "methods_agree_on_the_cells'_order": true, "by_cell": {"cell 1": {"search": "21 paths that a learned potential proposed, 255 pulls and 6 bands met 37 sites and 39 converged saddles, in 10,086 force calls, of which the last 4,618 gained little or nothing.", "r²SCAN": {"lowest_site": {"film's_bonds_changed": "none", "neighbours_Å": "O 2.75, O 2.76, O 2.85, N 3.25, O 3.26, O 3.29, O 3.31, Si 3.32, N 3.34, N 3.50, N 3.53, N 3.56, N 3.57", "guest's_Bader_charge_e": 0.88, "cell's_moment_μB": 0, "film's_strain_energy_eV": 0.36, "atoms_within_3.6_Å_of_the_guest_xyz": "O -1.90 1.92 0.51; O 0.04 -1.71 -2.17; O -1.46 -2.02 1.39; N 3.04 0.61 -0.95; O 2.61 0.91 1.72; O 0.13 2.04 2.58; O -0.62 2.83 -1.60; Si 2.81 1.73 0.36; N 1.64 2.91 -0.16; Si -1.18 2.62 1.80; Si 1.34 -2.64 -1.81; N 1.25 -3.26 -0.23; N 3.07 -1.58 0.75; N -2.68 -2.06 -1.12; N 1.00 -2.19 2.64"}, "highest_top": {"distance_from_the_lowest_site_Å": 4.3, "film's_bonds_changed_since_then": {"broken": {"Si–N": 1}}, "neighbours_Å": "O 2.50, N 2.54, N 2.61, Si 2.75, N 2.82, O 3.03, N 3.24", "guest's_Bader_charge_e": 0.74, "cell's_moment_μB": 0, "highest_filled_level": {"over_the_film's_valence_edge_eV": -0.01, "share_on_the_guest": 0.12}, "lowest_empty_level": {"over_the_film's_valence_edge_eV": 2.36, "share_on_the_guest": 0.01}, "film's_strain_energy_eV": 4.42, "atoms_within_3.6_Å_of_the_guest_xyz": "O -0.17 -0.59 2.42; N -2.30 -1.01 0.42; N 2.31 0.37 -1.14; Si -1.25 1.03 -2.23; N 0.22 1.83 -2.14; Si -1.67 -1.27 1.95; Si 1.75 2.05 -1.18; O 1.73 2.45 0.44; Si 1.29 -1.35 2.42; N -2.45 1.57 -1.20; Si -3.13 0.35 0.14; O -1.28 -0.42 -2.87; Si 3.17 -0.12 0.34; N 1.50 -2.61 1.20; N 2.65 -0.43 1.98; Si 2.10 -0.73 -2.61"}, "hops": [{"neighbours_at_the_top_Å": "O 2.50, N 2.54, N 2.61, Si 2.75, N 2.82, O 3.03, N 3.24", "next_site_eV": 3.2, "neighbours_there_Å": "N 2.67, O 2.75, O 2.79, O 2.82, O 2.88, N 2.91, N 2.94, Si 3.03, N 3.13, N 3.16, N 3.24", "guest_moves_Å": 6.1, "film's_largest_move_Å": 0.3}, {"top_eV": 5.83, "neighbours_at_the_top_Å": "O 2.68, O 2.69, N 2.70, O 2.74, O 2.81, Si 2.82, N 3.21, N 3.22", "next_site_eV": 2.08, "neighbours_there_Å": "O 2.70, N 2.76, N 2.82, O 2.83, O 2.86, N 3.00, N 3.08, N 3.21, O 3.22", "guest_moves_Å": 5.1, "film's_largest_move_Å": 0.5, "lesser_sites_passed": 1}, {"top_eV": 3.17, "neighbours_at_the_top_Å": "O 2.50, O 2.67, O 2.71, O 2.80, O 2.85, N 2.92, N 3.14", "next_site_eV": 0.0, "neighbours_there_Å": "O 2.75, O 2.76, O 2.85, N 3.25, O 3.26, O 3.29, O 3.31, Si 3.32, N 3.34, N 3.50, N 3.53, N 3.56, N 3.57", "guest_moves_Å": 4.2, "film's_largest_move_Å": 0.3}], "film's_bonds_changed_at_the_end": "none", "lasting_change_in_the_film_eV": 0.0}}, "cell 2": {"search": "5 paths that a learned potential proposed, 337 pulls (27 of them drawing together atoms of the film that had lost a bond) and 11 bands met 47 sites and 25 converged saddles, in 11,209 force calls, of which the last 7,314 gained little or nothing.", "r²SCAN": {"lowest_site": {"film's_bonds_changed": {"broken": {"Si–O": 2}, "made": {"Si–O": 1}}, "neighbours_Å": "O 2.69, N 2.87, N 3.06, O 3.06, N 3.10, O 3.18, O 3.26, N 3.41, N 3.63, N 3.64", "guest's_Bader_charge_e": 0.86, "cell's_moment_μB": 0, "film's_strain_energy_eV": 0.12, "atoms_within_3.6_Å_of_the_guest_xyz": "O 0.73 -2.02 1.62; N -1.32 2.54 0.14; N 2.53 1.09 -1.32; O 0.83 0.24 -2.93; N -2.99 0.11 -0.77; O 2.06 2.19 1.03; O 0.65 -2.60 -1.86; Si -2.82 1.75 -0.36; N 3.17 -1.25 0.09; Si 2.40 -1.97 1.44; Si 3.13 -0.55 -1.44; Si 0.88 -1.43 -3.07"}, "highest_top": {"distance_from_the_lowest_site_Å": 6.8, "film's_bonds_changed_since_then": {"broken": {"Si–N": 1, "Si–O": 1}, "made": {"Si–N": 1, "Si–O": 2}}, "neighbours_Å": "O 2.46, N 2.51, N 2.75, N 2.76, N 2.89, Si 2.99, N 3.30", "guest's_Bader_charge_e": 0.76, "cell's_moment_μB": 0, "highest_filled_level": {"over_the_film's_valence_edge_eV": -0.07, "share_on_the_guest": 0.1}, "film's_strain_energy_eV": 4.02, "atoms_within_3.6_Å_of_the_guest_xyz": "O -2.04 -1.14 -0.76; N 0.88 -0.64 2.26; N 1.26 1.81 -1.64; N 2.73 0.09 0.34; N -1.94 1.88 -1.02; Si -2.54 0.25 -1.48; Si 2.23 -1.19 1.51; Si 2.41 1.75 -0.22; Si -0.42 2.66 -1.75; Si -2.30 -2.21 0.43; Si -0.43 -1.28 2.98; N -1.35 -2.36 1.86; O 2.09 -2.56 0.57; N 1.91 2.80 1.01"}, "hops": [{"top_eV": 1.21, "neighbours_at_the_top_Å": "O 2.62, O 2.64, N 2.82, O 3.00, N 3.21, N 3.22, N 3.38, N 3.44", "next_site_eV": 0.67, "neighbours_there_Å": "O 2.59, O 2.68, N 2.81, O 2.99, N 3.15, N 3.20, N 3.33, N 3.40", "guest_moves_Å": 0.7, "film's_largest_move_Å": 1.3}, {"top_eV": 5.69, "neighbours_at_the_top_Å": "N 2.50, O 2.64, O 2.71, O 2.75, N 2.78, O 2.79, N 3.74", "next_site_eV": 4.43, "neighbours_there_Å": "N 2.54, O 2.67, N 2.79, O 2.83, O 2.87, N 2.93, O 2.98, N 3.25", "guest_moves_Å": 6.0, "film's_largest_move_Å": 1.4}, {"neighbours_at_the_top_Å": "O 2.46, N 2.51, N 2.75, N 2.76, N 2.89, Si 2.99, N 3.30", "next_site_eV": 0.76, "neighbours_there_Å": "O 2.73, O 2.75, O 2.80, N 2.96, N 3.14, N 3.20, O 3.21, N 3.22, O 3.38, N 3.40, N 3.43, N 3.44", "guest_moves_Å": 4.2, "film's_largest_move_Å": 1.4}, {"top_eV": 4.79, "neighbours_at_the_top_Å": "O 2.48, N 2.66, N 2.68, O 2.73, Si 2.88, Si 2.90, N 2.91, N 3.40", "next_site_eV": 1.69, "neighbours_there_Å": "O 2.71, O 2.78, N 2.86, O 2.88, N 2.89, O 2.91, N 3.10, N 3.13, Si 3.15, O 3.29, N 3.35", "guest_moves_Å": 5.0, "film's_largest_move_Å": 0.3}], "film's_bonds_changed_at_the_end": {"broken": {"Si–O": 1}, "made": {"Si–O": 2}}, "lasting_change_in_the_film_eV": 0.26}}, "cell 3": {"search": "2 paths that a learned potential proposed, 196 pulls and 11 bands met 33 sites and 16 converged saddles, in 8,190 force calls, of which the last 4,733 gained little or nothing.", "r²SCAN": {"lowest_site": {"film's_bonds_changed": "none", "neighbours_Å": "N 2.79, N 2.90, O 2.96, O 2.98, O 3.08, N 3.21, N 3.31, N 3.42, N 3.55, N 3.65", "guest's_Bader_charge_e": 0.84, "cell's_moment_μB": 0, "film's_strain_energy_eV": 0.35, "atoms_within_3.6_Å_of_the_guest_xyz": "N -0.76 2.68 0.18; N -1.20 -2.60 0.46; O 2.70 -1.14 0.37; O 1.72 -1.70 -1.75; O -0.79 -1.94 -2.26; N 2.70 1.00 -1.41; Si -1.82 -2.47 -1.11; Si 2.24 -0.31 -2.42; N -0.23 -1.20 3.08; N -1.65 1.45 2.63; Si -1.25 -2.33 2.20; Si -0.84 2.77 1.94; Si -2.38 2.56 -0.55; N 2.12 0.35 2.83"}, "highest_top": {"distance_from_the_lowest_site_Å": 6.5, "film's_bonds_changed_since_then": {"broken": {"Si–N": 1, "Si–O": 2}, "made": {"Si–N": 1, "Si–O": 2}}, "neighbours_Å": "O 2.47, O 2.55, N 2.87, O 2.88, Si 2.98, O 2.98, N 3.03, N 3.15", "guest's_Bader_charge_e": 0.84, "cell's_moment_μB": 0, "film's_strain_energy_eV": 6.87, "atoms_within_3.6_Å_of_the_guest_xyz": "O -1.34 -1.54 -1.39; O 1.82 1.48 1.00; N 0.40 2.52 -1.32; O -0.57 -2.69 0.85; Si 1.91 2.24 -0.47; Si -1.17 -1.76 2.10; O -1.15 2.65 0.74; N -0.53 -0.28 2.97; N -2.60 -1.27 1.25; N 2.41 1.24 -1.75; Si -2.60 -1.93 -0.41; Si 1.04 1.71 -2.71; N 0.41 0.32 -3.51"}, "hops": [{"top_eV": 4.81, "neighbours_at_the_top_Å": "O 2.52, N 2.61, N 2.62, N 2.87, N 2.92, N 2.99, O 3.02, Si 3.06, N 3.23", "next_site_eV": 2.3, "neighbours_there_Å": "O 2.60, O 2.63, N 2.72, O 2.83, N 2.88, N 3.28, N 3.34, N 3.41", "guest_moves_Å": 5.8, "film's_largest_move_Å": 0.4}, {"top_eV": 6.84, "neighbours_at_the_top_Å": "O 2.63, O 2.65, N 2.77, O 2.78, N 2.97, N 3.25, N 3.39, N 3.56", "next_site_eV": 6.4, "neighbours_there_Å": "O 2.65, O 2.65, N 2.80, O 2.84, N 3.06, N 3.16, N 3.21, N 3.40", "guest_moves_Å": 0.3, "film's_largest_move_Å": 1.7, "lesser_sites_passed": 1}, {"top_eV": 6.85, "neighbours_at_the_top_Å": "O 2.65, O 2.69, O 2.75, N 2.82, N 2.95, N 3.22, N 3.32, N 3.73", "next_site_eV": 6.63, "neighbours_there_Å": "O 2.64, O 2.72, O 2.75, N 2.85, N 2.99, N 3.31, N 3.34, N 3.74", "guest_moves_Å": 0.2, "film's_largest_move_Å": 1.0}, {"neighbours_at_the_top_Å": "O 2.47, O 2.55, N 2.87, O 2.88, Si 2.98, O 2.98, N 3.03, N 3.15", "next_site_eV": 5.22, "neighbours_there_Å": "O 2.88, O 2.89, N 2.90, N 3.04, N 3.17, N 3.24, N 3.26, N 3.31, N 3.48, O 3.48", "guest_moves_Å": 5.3, "film's_largest_move_Å": 0.4}, {"top_eV": 5.83, "neighbours_at_the_top_Å": "O 2.75, O 2.76, N 2.87, N 2.96, O 2.99, N 3.02, N 3.13, N 3.23, O 3.32, N 3.47, N 3.52", "next_site_eV": 2.48, "neighbours_there_Å": "O 2.63, O 2.65, O 2.69, N 2.75, N 2.76, N 3.01, N 3.14, O 3.19, O 3.31, N 3.48", "guest_moves_Å": 1.0, "film's_largest_move_Å": 1.9, "lesser_sites_passed": 1}], "film's_bonds_changed_at_the_end": "none", "lasting_change_in_the_film_eV": 0.0}}}, "doubts": ["Some of these results are doubtful; see the notes after them."], "notes_on_the_results": {"doubts": ["At the lowest site in cell 2, the guest binds to or undoes a flaw of the cell's own (O with 3 bonds), which may hold some of the charge, and may be rarer in a real film.", "In cell 3 the guest leaves the film damaged, so a lower way probably exists, which may be a collective one."]}, "run_times": ["further relaxations at one charge, in r²SCAN at the searches' cutoff, in our DFT code, 3 runs (111 atoms): 1,187 to 1,753 s each on 8 vCPUs (Intel Xeon).", "a stretch of the search for hops, in r²SCAN at the searches' cutoff, in our DFT code, 7 runs (111 atoms): 1,106 to 7,666 s each on 16 vCPUs (AMD EPYC, Intel Xeon).", "searches for saddles and their ends with a learned potential, and not DFT, 6 runs (111 atoms): 124 to 418 s each on one shared H100.", "saddles from proposed paths, in r²SCAN at the searches' cutoff, in our DFT code, 3 runs (111 atoms): 1,922 to 6,720 s each on 8 vCPUs (AMD EPYC, Intel Xeon).", "single points in r²SCAN, with the search for lower states, in our DFT code, 10 runs (110 to 111 atoms): 38 to 491 s each on 8 vCPUs (AMD EPYC, AMD EPYC 9755, Intel Xeon).", "single points in r²SCAN, then r²SCAN+rVV10, then PBEsol, with the search for lower states, in our DFT code, 6 runs (111 atoms): 53 to 229 s each on 8 vCPUs (AMD EPYC, AMD EPYC 9755, Intel Xeon).", "single points in HSE06, then DD-PBE0, with the search for lower states, in our DFT code, 6 runs (111 atoms): 14 to 29 s each on one H100.", "relaxations of the film with the guest taken out, in r²SCAN at the searches' cutoff, in our DFT code, 3 runs (110 atoms): 163 to 275 s each on 4 vCPUs (AMD EPYC 9755, Intel Xeon).", "bands that could complete a lower chain, in r²SCAN at the searches' cutoff, in our DFT code (111 atoms): 24 s on one H100."]}